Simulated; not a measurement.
{"formula": "Pt5GeP", "space_group": "P4/mmm", "property": "relaxed structure and formation energy", "method": {"name": "r²SCAN", "program": "our DFT code", "known_error": "On alloys and other crystals with few anions or none in our tests, it missed measured formation enthalpies by 0.05 eV per atom and volumes by 1.5% on average. Its competing phases and elements may have used any of our builds. Put on one zero, their energies agreed within 0.13 meV per atom in nine of ten, but about one magnetic run in fifty ended in another state."}, "notes": ["A learned potential took the relaxation's first steps, and DFT finished it. No distortion of lower symmetry was looked for, except any that an order of spins or orbitals brings, so the crystal may be unstable against one.", "The values with spin–orbit coupling rest on a further run, with no atom moved. All the others leave it out. In our tests on six compounds, our DFT code and VASP differed by 0.01 eV per atom on average in the coupling's effect on the formation energy.", "The hull is built from a list of measured and predicted phases of these elements, in the same method. Most of those were relaxed by a learned potential and then loosely by DFT, which in a few left the potential's cell as it was.", "In our tests the cohesive energies of 22 transition metals missed by 0.4 eV per atom on average, and a compound carries its elements' errors in proportion.", "The states at the Fermi level are averaged over about 0.1 eV.", "A label such as Pt1 counts that element's sites, in the structure's order.", "The formation energy is relative to fcc Pt, diamond Ge and black P (measured enthalpies usually start from red P or else from white P, which lies higher).", "Our list of phases has no other structure of this formula, so none was compared."], "caution": "Some of these results are doubtful; see the notes after them.", "structure": {"cell": {"a": 3.899, "c": 7.052}, "sites": [["Pt", "1a", 0, 0, 0], ["Pt", "4i", 0, 0.5, 0.2954], ["Ge", "1c", 0.5, 0.5, 0], ["P", "1b", 0, 0, 0.5]], "relaxed_in": "r²SCAN", "before_relaxation": {"source": "a calculated one from the Alexandria database", "space_group": "P4/mmm", "cell": {"a": 3.941, "c": 7.087}, "sites": [["Pt", "1a", 0, 0, 0], ["Pt", "4i", 0, 0.5, 0.2947], ["Ge", "1c", 0.5, 0.5, 0], ["P", "1b", 0, 0, 0.5]]}}, "values": {"formation_energy_eV_per_atom": -0.301, "energy_above_hull_meV_per_atom": 104, "cohesive_energy_eV_per_atom": 5.4, "band_gap_eV": 0.0, "states_at_fermi_level_per_eV_per_atom": 0.39, "unenhanced_sommerfeld_coefficient_mJ_per_K2_per_mol_of_atoms": 0.92, "density_g_per_cm3": 16.72, "volume_Å3_per_atom": 15.31, "magnetic_order": "none", "formation_energy_with_spin_orbit_eV_per_atom": -0.258, "band_gap_with_spin_orbit_eV": 0.0, "states_at_fermi_level_with_spin_orbit_per_eV_per_atom": 0.42, "dimensions_of_bonding": 3, "is_polar": false, "nearest_neighbours_Å": {"Pt–P": 2.43, "Pt–Ge": 2.76}, "neighbours": {"Pt1": "4 Ge at 2.76 Å and 8 Pt at 2.85 Å [cuboctahedron]", "Pt2": "2 P at 2.43 Å (107° apart), 7 Pt (4 at 2.76, 2 at 2.85 and 1 at 2.89 Å) and 2 Ge at 2.85 Å", "Ge": "12 Pt (4 at 2.76 and 8 at 2.85 Å) [cuboctahedron]", "P": "8 Pt at 2.43 Å [PPt₈ cube]"}, "shortest_distances_of_other_pairs_Å": {"Ge–Ge": 3.9}, "lowest_mixture_of_other_formulas": [{"formula": "Pt5P2", "space_group": "C2/c", "share_of_atoms": 0.5, "formation_energy_eV_per_atom": -0.445, "structure_is_from": "the Materials Project"}, {"formula": "Pt2Ge", "space_group": "I4/mmm", "share_of_atoms": 0.429, "formation_energy_eV_per_atom": -0.428, "structure_is_by_analogy": true}, {"formula": "Pt", "share_of_atoms": 0.071}], "energy_above_that_mixture_meV_per_atom": 104}, "notes_on_the_results": {"notes": ["In a separate calculation of its elastic constants at 0 K, a strain lowered the structure's energy, so it came out mechanically unstable. These values are for it undistorted.", "The relaxed crystal is itself among the listed phases, one built by analogy.", "No lower state came from starting with parallel spins."]}, "run_times": {"relaxation_and_ground_state": ["The learned potential PET-MAD, first guess at the structure, which DFT may not use (7 atoms): 13 s on 4 vCPUs (AMD EPYC).", "Our DFT code, r²SCAN single point, 5 runs (7 atoms): from 6 s (294 k-points, light settings) to 15 s (294 k-points, spin-polarised, light settings) on 4 vCPUs (Intel Xeon), summing to 54 s.", "Our DFT code, r²SCAN relaxation (7 atoms, 384 k-points, 5 steps): 12 s on 4 vCPUs (Intel Xeon).", "Our DFT code, r²SCAN single point with band energies (7 atoms, 392 k-points, bands at 205 k-points): 16 s on 4 vCPUs (Intel Xeon).", "Our DFT code, r²SCAN single point with density of states (7 atoms, 216 k-points, 1,728-point k-mesh for the density of states): 14 s on 4 vCPUs (Intel Xeon).", "Our DFT code, r²SCAN+SOC single point with density of states (7 atoms, 216 k-points, 1,728-point k-mesh for the density of states): 18 s on 16 vCPUs (Intel Xeon).", "Together these used 12 vCPU-minutes."]}}